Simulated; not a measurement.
{"formula": "LiTlTcCl6", "space_group": "P-31c", "property": "orbital make-up of the electronic states", "method": {"name": "r²SCAN+rVV10, with Löwdin's projections of the states", "program": "our DFT code", "known_error": "In our tests on 61 crystals, our DFT code and VASP agreed within 0.05 eV on a centre and 1 point on a share nine times in ten, but another choice of orbitals often changes a share by 10 to 60% of itself, and typically moves a centre by 0.1 eV, or by 0.3 for an early metal's d and 0.7 for a metal's p."}, "notes": ["Our DFT code projects the states on free atoms' orbitals, made orthogonal by Löwdin's method, and our own script averages over energy, so counts and shares are approximate.", "A shell's centre is the mean energy of the middle 80% of its filled states, over all its element's atoms, and its marks are the means around their 10% and 90% points. Its count includes its share of the bonds, so a formally empty shell has one too.", "Energies are from the valence-band top, and states are counted down to −12 eV, or −17 for Tl 6s, Tl 6p and Cl 3p. A shell may have gaps between its marks, so its centre is a mean and needn't be a level. Weight in a distant band can pull a mark far out, and the centre too.", "The shares of the highest filled and the lowest empty state are means over any states that are degenerate with them. Those within 0.3 eV can differ, since a flatter band nearby can outweigh that state.", "The rest of the states lies in shells that aren't named, such as most elements' outer s, or in no orbital, as between the atoms. Most metals' empty p shells aren't projected on, so their neighbours' counts and shares take in part of that weight.", "These states are calculated without spin–orbit coupling, which would split Tl 6p.", "The remaining notes are on the crystal's structure and ground state.", "Without a U, the gap in r²SCAN+rVV10 of a compound with moments on an open d shell can be several times too narrow.", "r²SCAN+rVV10 can choose the wrong magnetic order, or give one to a crystal that really has none."], "values": {"filled_shells": {"Tl 6s": {"electrons_per_atom": 2.0, "centre_eV": -2.99, "lower_mark_eV": -5.0, "upper_mark_eV": -0.3}, "Tl 6p": {"electrons_per_atom": 0.7, "centre_eV": null, "lower_mark_eV": null, "upper_mark_eV": -1.2}, "Tc 4d": {"electrons_per_atom": 5.1, "centre_eV": -2.97, "lower_mark_eV": -4.5, "upper_mark_eV": -0.3}, "Cl 3p": {"electrons_per_atom": 5.4, "centre_eV": -2.33, "lower_mark_eV": -4.3, "upper_mark_eV": -0.9}}, "shares_within_0.3_eV_of_the_valence_band_top_percent": {"Cl 3p": 54, "Tc 4d": 31, "Tl 6s": 13, "Tl 6p": 1, "the rest": 1}, "shares_within_0.3_eV_of_the_conduction_band_bottom_percent": {"Tc 4d": 77, "Cl 3p": 19, "Tl 6p": 2, "the rest": 2}, "shares_of_the_highest_filled_state_percent": {"Cl 3p": 54, "Tc 4d": 32, "Tl 6s": 14, "the rest": 1}, "shares_of_the_lowest_empty_state_percent": {"Tc 4d": 79, "Cl 3p": 15, "Tl 6p": 3, "the rest": 3}}, "structure": {"cell": {"a": 6.356, "c": 13.76}, "sites": [["Li", "2c", "1/3", "2/3", 0.25], ["Tl", "2b", 0, 0, 0], ["Tc", "2d", "2/3", "1/3", 0.25], ["Cl", "12i", 0.0194, 0.3761, 0.6505]], "relaxed_in": "r²SCAN+rVV10", "starting_structure": "a calculated one from the Alexandria database"}, "ground_state": {"method": "r²SCAN+rVV10", "program": "our DFT code", "energy_above_hull_meV_per_atom": 57, "magnetic_order": "antiferromagnetic"}, "notes_on_the_results": {"notes": ["Part of Tl 6p lies far down, among the s bands, which pull its lower mark down to −14.7 eV, and can pull its centre too, which comes out at −5.57 eV, so neither is given as a value."]}, "run_times": {"this_property": ["Our DFT code, r²SCAN+rVV10 single point with density of states (36 atoms, 36 k-points, 180-point k-mesh for the density of states, spin-polarised): 2.5 min on 16 vCPUs (AMD EPYC)."]}}